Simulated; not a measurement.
{"formula": "KH4C2PO6", "space_group": "P2_1", "property": "piezoelectric response", "method": {"name": "r²SCAN, from the Berry phases and stresses of strained cells, the Born charges and the vibrations at Γ, at 0 K", "program": "dft", "known_error": "In our tests of r²SCAN on three crystals like wurtzite, d₃₃ was 2 to 20% from the measured one, and a soft crystal's coefficients, or those whose electrons' and atoms' parts largely cancel, can be much further off."}, "notes": ["The H nuclei's zero-point motion is left out, and can change the response greatly where a hydrogen bond is short or a group of atoms turns easily.", "The coefficients are the independent ones of one domain, in Voigt's notation, with x along a and y in the plane of a and b. e is for a held strain, and d for a free crystal. Both change sign in the inverted crystal.", "The remaining notes are on the crystal's structure and ground state.", "The gap in r²SCAN is typically 20 to 30% too narrow, by our tests."], "structure": {"cell": {"a": 7.89, "b": 4.591, "c": 8.589, "beta": 100.09}, "sites": [["K", "2a", 0.2136, 0, 0.0305], ["H", "2a", 0.0492, 0.3714, 0.7137], ["H", "2a", 0.2142, 0.2611, 0.4991], ["H", "2a", 0.3813, 0.3989, 0.4077], ["H", "2a", 0.4781, 0.1029, 0.792], ["C", "2a", 0.1343, 0.5863, 0.33], ["C", "2a", 0.2691, 0.4602, 0.4583], ["P", "2a", 0.3692, 0.5536, 0.7617], ["O", "2a", 0.0579, 0.8196, 0.3699], ["O", "2a", 0.1012, 0.4705, 0.199], ["O", "2a", 0.2129, 0.4367, 0.8205], ["O", "2a", 0.318, 0.6643, 0.583], ["O", "2a", 0.4549, 0.8095, 0.8524], ["O", "2a", 0.4941, 0.8078, 0.2454]], "relaxed_in": "r²SCAN", "starting_structure": "a measured one from the Crystallography Open Database"}, "values": {"largest_longitudinal_e_C_per_m2": 0.6, "largest_longitudinal_d_pC_per_N": 13.8, "largest_shear_d_pC_per_N": 15.5, "size_of_hydrostatic_d_pC_per_N": 8.0, "largest_longitudinal_g_mV_m_per_N": 231, "largest_thickness_coupling_k2_percent": 12.2, "largest_shear_thickness_coupling_k2_percent": 4.8, "largest_clamped_film_e31f_C_per_m2": 0.18, "largest_harvesting_figure_GPa": 0.71, "e_C_per_m2": {"e14": 0.03, "e16": -0.01, "e21": 0.07, "e22": 0.6, "e23": 0.08, "e25": -0.01, "e34": 0.12, "e36": -0.04}, "d_pC_per_N": {"d14": 2.4, "d16": -0.3, "d21": -5.3, "d22": 13.8, "d23": -0.4, "d25": 5.2, "d34": 8.2, "d36": -1.8}, "elastic_constants_GPa": {"C11": 24.1, "C12": 11.3, "C13": 17.3, "C22": 49.1, "C23": 10.7, "C33": 46.2, "C44": 13.8, "C55": 17.8, "C66": 11.8, "C15": 10.2, "C25": -3.2, "C35": 7.6, "C46": -2.1}}, "ground_state": {"method": "r²SCAN", "program": "dft", "energy_above_hull_meV_per_atom": 101, "magnetic_order": "none"}, "notes_on_the_results": {"notes": ["The longitudinal e is largest in size along b, at +0.60 C/m². Of that, −0.07 comes from the electrons with the atoms held, and +0.67 from the atoms' shifts.", "A plate's most nearly longitudinal thickness vibration has a coupling k² of up to 12.2%, with the plate's normal along b. Along it, the static permittivity with the cell held is 5.9, and the stiffness against stretching is 49 GPa. A shear thickness vibration's k² is up to 4.8%, with the normal along (x, y, z) = (0.40, 0.62, 0.68). Its motion is along (x, y, z) = (−0.41, 0.88, −0.26), with an e of 0.22 C/m² in size and a stiffness at zero field of 22.1 GPa. The static permittivity along that normal is 5.1.", "In a film that its substrate holds in the plane, the transverse coefficient e₃₁,f, which is the charge on its faces for a stretch in the plane, is up to 0.18 C/m² in size, with the film's normal along (x, y, z) = (0.91, 0.41, 0.00). With that normal, e₃₁,f is +0.18 C/m² for a stretch along (x, y, z) = (−0.41, 0.89, 0.19), against +0.02 for one across that. Of the +0.18, −0.07 comes from the electrons with the atoms held, and +0.25 from the atoms' shifts. The harvesting figure e₃₁,f²/ε is up to 0.71 GPa, with the normal along (x, y, z) = (0.91, 0.41, 0.00), where the film's relative permittivity is 5.1.", "In size, the largest longitudinal d is 13.8 pC/N, along b. The largest voltage coefficient g of a plate with electrodes on its faces, which is d over the free crystal's permittivity, both along its normal, is 231 mV m/N, along b. The largest shear coefficient of any cut is 15.5 pC/N in size, with the field along (x, y, z) = (−0.56, 0.82, 0.16), and the shear in a plane that contains the field. The hydrostatic coefficient, which is the polarisation that an equal pressure on all sides gives, is 8.0 pC/N in size. For a field along the polar axis, in whichever sense gives the larger result, the least of the three principal strain coefficients is −6.5 pC/N."]}, "run_times": {"this_property": ["r²SCAN DFPT Γ-point phonons, permittivity and Born charges with their ground state (28 atoms, 32 k-points, further k-points of its own for the field's response): 52 s on 16 vCPUs (AMD EPYC).", "r²SCAN single point with Berry-phase polarisation, 9 runs (28 atoms, 72 k-points): 9 to 14 s each on 16 vCPUs (AMD EPYC), summing to 95 s.", "Together these used 39 vCPU-minutes."]}}